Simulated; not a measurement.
{"formula": "NH4CsF2", "space_group": "Pnma", "property": "effective masses", "method": {"name": "r²SCAN without spin–orbit coupling or phonons, as the bare bands' conductivity masses, averaged over each edge's carriers at 300 K", "program": "The DFT code and BoltzTraP2 26.3.1", "known_error": "We have no test on bands as narrow as its holes', whose masses depend strongly on the functional, and whose real carriers often hop as small polarons, while in our tests the electrons' masses of 12 semiconductors were 8% off HSE06's."}, "notes": ["A carrier's mass is the harmonic mean over directions.", "The distance to the next band is the least at one k-point, among the states within 0.1 eV of the edge.", "Coordinates of k are in the reciprocal axes of the conventional cell.", "The remaining notes are on the crystal's structure and ground state.", "The gap in r²SCAN is typically 20 to 30% too narrow, by our tests."], "structure": {"cell": {"a": 7.189, "b": 4.139, "c": 13.622}, "sites": [["Cs", "4c", 0.1084, 0.25, 0.1444], ["N", "4c", 0.3574, 0.25, 0.8934], ["H", "4c", 0.2658, 0.25, 0.8331], ["H", "4c", 0.4895, 0.25, 0.8639], ["H", "8d", 0.1698, 0.545, 0.4361], ["F", "4c", 0.1365, 0.25, 0.7398], ["F", "4c", 0.2593, 0.25, 0.4984]], "relaxed_in": "r²SCAN", "starting_structure": "a calculated one from the Materials Project"}, "values": {"electron_mass_mₑ": 0.52, "electron_masses_by_direction_mₑ": {"along a": 0.48, "along c": 0.52, "along b": 0.58}, "electron_density_of_states_mass_mₑ": 0.52, "effective_density_of_conduction_states_at_300_K_per_cm3": 9.4e+18, "conduction_bottom_at": "Γ", "distance_to_the_next_conduction_band_eV": 0.65, "hole_mass_mₑ": 9.7, "hole_masses_by_direction_mₑ": {"along b": 5.7, "along a": 12, "along c": 20}, "hole_density_of_states_mass_mₑ": 12, "effective_density_of_valence_states_at_300_K_per_cm3": 1e+21, "valence_top_at": "near k = (0.03, 0.43, 0)", "distance_to_the_next_valence_band_eV": 0.0}, "ground_state": {"method": "r²SCAN", "program": "dft", "energy_above_hull_meV_per_atom": 0, "magnetic_order": "none"}, "run_times": {"this_property": ["r²SCAN single point with band energies, 6 runs (32 atoms, 24 k-points): from 6 s (bands at 36 k-points) to 33 s (bands at 320 k-points) on 16 vCPUs (AMD EPYC), summing to 2.0 min.", "r²SCAN single point with band energies (32 atoms, 24 k-points, bands at 1 k-point): 15 s on 4 vCPUs (AMD EPYC).", "BoltzTraP2, band interpolation and Boltzmann transport (32 atoms, 18 bands, 324 irreducible k-points): 24 s on 4 vCPUs (AMD EPYC).", "Together these used 34 vCPU-minutes."]}}